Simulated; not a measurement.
{"formula": "Sr3Co(CN)3", "space_group": "P6_3/m", "property": "point defect", "of": {"defect": "Sr vacancy"}, "method": {"name": "r²SCAN supercell at one k-point, searched from several starting structures in PBEsol, corrected for its size, and set against HSE06's band edges", "program": "VASP 6.6.1, with our DFT code for the band edges and the permittivity, and pydefect 0.10.1 for the correction"}, "notes": ["Charges from +2 to −2 were calculated, in a supercell of 60 atoms whose images lie 10.2 Å apart. There, at one mean-value k-point, away from Γ, VASP relaxed eight defect structures with PBEsol, and then, with r²SCAN, the best at each charge that the defect held. A relaxation stops, often at its first step in the second functional, once it is predicted to gain under 4 meV more in the first or 8 meV in the second, and that gain is counted. One that runs out of steps may have up to 50 meV left. The size correction (after Kumagai and Oba) uses a static permittivity of 10.2 to 12.8 by axis.", "Two or more of the vacancy's holes can bond the anions around it in many ways, and the search began from few of those. In our tests on cations' vacancies a wider one lowered some states by over 1 eV, and changed the stable charges of 25 of 38, mostly by adding a positive one low in the gap. So at the charges that hold that many holes the energy may be too high, and a stable charge or a level may be missing or wrong. Whether a charge more positive than −1 is stable isn't known, since that turns on an energy that this method can't give.", "N₂ is taken as no richer than at 1000 K and 1 bar, and all else is at 0 K.", "HSE06 may make the gap of a non-magnetic compound of Co far too wide, as it does pyrite's by over 1 eV, so levels may lie nearer one edge or both than is given. The edges' error also passes into the formation energies of charged states, and of those with a shallow or localised carrier.", "The remaining notes are on the crystal's structure and ground state.", "The gap in r²SCAN is typically 20 to 30% too narrow, by our tests."], "caution": "Some of these results are doubtful; see the notes after them.", "values": {"host_band_gap_eV": 1.69, "stable_charges": [-1, -2], "further_charges_may_be_stable": true, "transition_levels": [{"charges": "-1/-2", "above_valence_band_eV": null, "below_conduction_band_eV": null}], "formation_energy_with_fermi_level_at_valence_band_top_eV": {"-1": null, "-2": 3.94}, "formation_energy_with_fermi_level_in_mid_gap_eV": 2.25, "growth_for_these_energies": {"favours_the_defect": "most", "chemical_potentials_from_elements_at_0_K_eV": {"Sr": -0.96}, "in_equilibrium_with": ["elemental C", "elemental Co", "solid SrCN₂ from the Materials Project"]}, "opposite_growth": {"chemical_potentials_from_elements_at_0_K_eV": {"Sr": 0.0}, "in_equilibrium_with": ["elemental Sr"], "adds_to_formation_energy_eV": 0.96}}, "structure": {"cell": {"a": 8.68, "c": 5.389}, "sites": [["Sr", "6h", 0.372, 0.0655, 0.25], ["Co", "2c", "1/3", "2/3", 0.25], ["C", "6h", 0.1492, 0.6957, 0.25], ["N", "6h", 0.0236, 0.7248, 0.25]], "relaxed_in": "r²SCAN", "starting_structure": "a calculated one from the Materials Project"}, "ground_state": {"method": "r²SCAN", "program": "our DFT code", "energy_above_hull_meV_per_atom": 0, "magnetic_order": "none"}, "notes_on_the_results": {"notes": ["Aligned by the mean electrostatic potential, HSE06's valence-band top lies 0.17 eV below r²SCAN's, and its conduction-band bottom 0.29 eV above r²SCAN's, whose gap is 1.22 eV with the supercell's settings. Unless it is said below, a deep level stays put while those edges move, so its depth changes by that edge's shift.", "The level (−1/−2) isn't settled: at a charge of −1, its hole might trap itself in so polar a crystal, and no distortion that would trap it was calculated. It isn't known whether the defect can turn positive.", "At a charge of −2, its 4 nearest N (at first 2.55 to 2.99 Å away) move about 0.15 Å outwards, and its 4 nearest C (at first 2.79 to 2.93 Å away) move about 0.05 Å outwards.", "These further numbers aren't settled. A state at a charge of −1 isn't counted, since a carrier might trap itself more deeply. If it is counted, then by r²SCAN's own states, at −1 and −2, (−1/−2) lies 0.52 eV above the valence-band top. A carrier in a wide orbital is counted from its band edge there, and moves with it from r²SCAN to HSE06. The energy of so spread a hole depends on the cell. At its one k-point, the perfect crystal's highest filled level lies 0.08 eV below the valence-band top.", "These numbers aren't settled, and are only for information. With the Fermi level at the valence-band top, the formation energy came out at 3.49 eV or less at a charge of 0 and 3.69 eV or less at −1. A bound isn't a run's energy, but that of the next charge with a weakly bound carrier added."], "on_the_method": {"known_error": "This sort of defect wasn't checked systematically, but donors' levels deeper than 0.1 eV were 0.4 eV from measured ones on average, and anion vacancies' 0.6 eV; formation energies were 0.5 eV off for Schottky and Frenkel pairs, nearly all in halides, and a like calculation of neutral oxygen vacancies was 0.8 eV off."}}, "run_times": {"this_property": ["Our DFT code, r²SCAN single point (20 atoms, 45 k-points): 8 s on 4 vCPUs (Intel Xeon 6975P-C).", "Our DFT code, HSE06 single point with band energies (20 atoms, 45 k-points, bands at 1 k-point): 74 s on 16 vCPUs (AMD EPYC).", "Our DFT code, r²SCAN single point with band energies (20 atoms, 96 k-points, bands at 4 k-points): 18 s on 4 vCPUs (AMD EPYC).", "Our DFT code, r²SCAN DFPT Γ-point phonons, permittivity and Born charges with their ground state (20 atoms, 45 k-points, further k-points of its own for the field's response): 50 s on 16 vCPUs (AMD EPYC).", "pydefect, finite-size charge corrections, 8 runs: 2 to 3 s each on 4 vCPUs (AMD EPYC), summing to 21 s.", "Its runs, timed or not, include those on the perfect crystal, and any on an element, but not those behind its hull of competing phases."]}}